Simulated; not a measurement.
{"formula": "CaV2O6", "space_group": "C2/m", "property": "point defect", "of": {"defect": "O vacancy", "site": ["O", "4i", 0.0902, 0, 0.7284]}, "method": {"name": "HSE06 supercell at one k-point, with the atoms held where r²SCAN left them after a search in PBEsol, and corrected for its size, with a higher spin's energy counted from its closed shell's by a second code", "program": "VASP 6.6.1, with our DFT code for the band gap and the permittivities, our DFT code for the energy of a higher spin against its closed shell, and pydefect 0.10.1 for the correction", "known_error": "Seven anion vacancies' levels were 0.5 eV from measured ones on average. None of those checks against measurement had a state whose energy was counted from its closed shell's by a second code, as one is here."}, "notes": ["In such a compound of V, HSE06's gap may be too wide as well as too narrow, and the levels' depths err with it.", "The remaining notes are on the crystal's structure and ground state.", "In our tests on thirteen oxides of pentavalent V, the gap in r²SCAN was from 13% narrower than the measured one to 30% wider, and more often wider."], "caution": "Some of these results are doubtful; see the notes after them.", "values": {"host_band_gap_eV": 4.51, "stable_charges": [2, 1, 0], "further_charges_may_be_stable": true, "transition_levels": [{"charges": "+2/+1", "above_valence_band_eV": null, "below_conduction_band_eV": null}, {"charges": "+1/0", "above_valence_band_eV": null, "below_conduction_band_eV": null}]}, "structure": {"cell": {"a": 10.114, "b": 3.636, "c": 7.131, "beta": 103.5}, "sites": [["Ca", "2a", 0, 0, 0], ["V", "4i", 0.2362, 0, 0.6712], ["O", "4i", 0.0902, 0, 0.7284], ["O", "4i", 0.246, 0, 0.3964], ["O", "4i", 0.3601, 0, 0.874]], "relaxed_in": "r²SCAN", "starting_structure": "a calculated one from the Materials Project"}, "ground_state": {"method": "r²SCAN", "program": "our DFT code", "energy_above_hull_meV_per_atom": 0, "magnetic_order": "none"}, "notes_on_the_results": {"notes": ["Charges from +2 to 0 were calculated, in a supercell of 54 atoms whose images lie 9.5 Å apart. There, at one mean-value k-point, away from Γ, VASP relaxed seven defect structures with PBEsol, and then, with r²SCAN, the best at each charge that the defect held. A relaxation stops, often at its first step in the second functional, once it is predicted to gain under 4 meV more in the first or 8 meV in the second, and that gain is counted. One that runs out of steps may have up to 50 meV left. The size correction (after Kumagai and Oba) uses a static permittivity of 7.4 to 17.5 by axis. Of three sites it is on the one that is lowest at a charge of +2, by 0.54 and 0.63 eV in PBEsol. Its other charges were started only there, and on another site its levels may differ.", "VASP then ran HSE06 on three of the defect's structures and on the perfect cell, with the atoms held. Those are the states that were stable in r²SCAN or might become so, and the hybrid hasn't tested any other charge. The valence-band top is the perfect cell's highest level, moved by r²SCAN's step from its k-point to the true top, and the gap of 4.5 eV is HSE06's by our DFT code.", "As the Fermi level rises through the gap, the defect's charge goes from +2 to +1, then 0. No negative state was found to be stable in the gap.", "At a charge of +2, its nearest V (at first 1.62 Å away) moves about 0.5 Å outwards. At a charge of +1, with one unpaired electron and 90% of the atoms' spin on one V, its nearest V (at first 1.62 Å away) moves about 0.45 Å outwards. At a charge of 0, with two unpaired electrons and 87% of the atoms' spin on one V, its nearest V (at first 1.62 Å away) moves about 0.25 Å outwards.", "Where a closed shell's last filled and first empty orbitals lay close in energy and were at least partly localised, our DFT code relaxed it in r²SCAN both without spin and as a triplet. For the charge of 0, where they lay 0.21 eV apart, the triplet was then relaxed in VASP too, and there it lies 0.65 eV lower than the closed shell, and so takes its place. Our DFT code then ran HSE06 on both spins, each held at its own structure in r²SCAN. The higher spin's energy is VASP's for the closed shell plus our DFT code's difference, and its atoms' spins are our DFT code's, by Hirshfeld's partition. In HSE06 the triplet at 0 is 0.89 eV lower than the closed shell, and takes its place. No state with opposed spins and no net moment was sought.", "At a charge of 0, HSE06 leaves a force of 0.8 eV/Å, net of any in the perfect cell, on an atom, so that state might gain up to some tenths of an eV by relaxing.", "No run was made at a negative charge, since the search stops where PBEsol shows no level of the defect's own for more electrons, so such a state isn't ruled out.", "Each charge's spin was chosen in PBEsol, unless a triplet was run as above, and at a k-point that splits degenerate levels, so a higher one may be the true one.", "At one or more charges, the potentials at the distant atoms, on which the correction for the supercell's size is aligned, disagree among themselves. So that correction is unusually uncertain there, and the values that it's likeliest to spoil aren't given.", "At some charges this defect may have a lower structure than the one that is described here, on this site or another. So the values that this is likeliest to change aren't given, and the others are for the structures that were found.", "The remaining notes are on the crystal's structure and ground state.", "Only estimates put some other structures of this formula higher, so one may still be lower. They rest partly on stored DFT results in our DFT code's r²SCAN and our DFT code's r²SCAN+rVV10, shifted by a fit to the scale of our DFT code's r²SCAN, and partly on a structure that a learned potential relaxed, and DFT didn't."]}, "run_times": {"this_property": ["Our DFT code, r²SCAN single point (9 atoms, 100 k-points): 4 s on 4 vCPUs (AMD EPYC 9R45).", "Our DFT code, HSE06 single point with band energies (9 atoms, 50 k-points, bands at 4 k-points): 35 s on 16 vCPUs (AMD EPYC).", "Our DFT code, r²SCAN single point with band energies (9 atoms, 162 k-points, bands at 4 k-points): 9 s on 4 vCPUs (AMD EPYC).", "Our DFT code, r²SCAN DFPT Γ-point phonons, permittivity and Born charges with their ground state (9 atoms, 100 k-points, 100-point k-mesh for the density and further k-points of its own for the field's response): 62 s on 4 vCPUs (Intel Xeon Platinum 8488C).", "pydefect, finite-size charge corrections, 10 runs: 2 s each on 4 vCPUs, summing to 20 s.", "Our DFT code, r²SCAN relaxation of a supercell's atoms, to compare its spins, 2 runs (53 atoms, 1 k-point): 32 s (3 steps) and 2.0 min (spin-polarised, 7 steps) on 4 vCPUs (AMD EPYC).", "Our DFT code, HSE06 single point of a supercell, to compare its spins, 2 runs (53 atoms, 1 k-point): 2.3 min and 2.6 min (spin-polarised) on 4 vCPUs (Intel Xeon).", "Its runs, timed or not, include those on the perfect crystal, and the semilocal search for the defect's structures."]}}